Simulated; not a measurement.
{"property": "XPS core-level shifts at a defect", "host": "silicon", "formula": "Si", "space_group": "Fd-3m", "defect": "Au on a site of Si next to C on a site of Si", "symbol": "Au_Si–C_Si(+1)", "charge": 1, "series": ["Core-level shifts of C in silicon"], "method": "Every value is calculated by DFT, and not measured, in the plane-wave PAW program VASP 6.6.1. The cell has 216 sites, on a lattice from r²SCAN in our DFT code, with one mean-value k-point, a cutoff of 410 eV and the PAW files Au, C and Si_GW. The start is the lowest state of this charge in an earlier search of many sites, shapes and spins, in r²SCAN and HSE06. Its relaxation is in the meta-GGA r²SCAN, as a closed shell. That state's bonds, charges and core levels are used to choose at most three atoms, within 5.5 Å of the defect. On that structure, r²SCAN, the screened hybrid HSE06 and the GGA PBEsol give each one's binding energy as the difference of two total energies (ΔSCF), without and with a whole core hole. Its electron leaves the cell, the valence electrons relax, and the atoms and the other core electrons are held. The hole has no spin, and there is no spin–orbit coupling. Such an energy holds a constant of the PAW file, so only its shift is given, from a reference in the same supercell. Our own code aligns each cell with the perfect one by its far atoms' core levels, and takes out the potential of a charged defect's images, as Kumagai and Oba's point charges (Phys. Rev. B 89, 195205) in the crystal's calculated static permittivity. The warm-ups start from neutral atoms' density, which in a charged cell draws a harmless warning from VASP's mixer (BRMIX).", "definitions": "A positive shift is to a higher binding energy. It's that between two peaks of one sample, with one Fermi level, in the limit of few defects. A defect that moves the Fermi level also moves all the peaks together, which isn't counted. A charged defect's own potential is counted, with no screening by free carriers or by a nearby defect of the other sign. The initial-state part is from the Kohn–Sham core level in the ground state, and the screening part is the rest, which is negative where the electrons screen the hole better than at the reference. The final state is the one that an SCF with a closed shell reached, and there are no satellites, widths or intensities. Few atoms lie beside a dilute defect, so a shift doesn't show that its peak could be seen. A small v is a vacancy.", "lab_check": "This method missed its lab check, whose mark was a mean miss of 25%. On 36 shifts of a host's atom with one or two known bonds changed, r²SCAN's mean miss was 0.63 eV, or 56% of the measured shifts' mean size (59% in HSE06 and 52% in PBEsol). Of the 34 that were measured at 0.3 eV or more, it gave 33 the right sign and 1 almost no shift, but it gave the smaller shift of Si–H in silicon the wrong sign. All are lines of O, C, Si, Ge or As, so no metal's line was checked, and none was measured at a lone defect in a bulk crystal. They are of the same bond at a surface, at an interface or in a film, where its strain, screening and charge differ. Our shift was too large in 13 of the 14 where our defect was charged (mostly O–H), and too small in 15 of the 22 where it was neutral. On 6 shifts between two forms of a guest, mostly in heavily doped or implanted samples, r²SCAN's mean miss was 2.55 eV (89%), with every sign right. Most of that miss is from two shifts in SiO₂ between forms of opposite charge, which it made about 2.5 times too large.", "known_error": "In our tests in r²SCAN, a cell about twice as large moved 35 shifts at 16 charged defects by a mean 0.02 eV (1.5% of their mean size) and at most 0.08, and 12 shifts at 6 neutral ones by a mean 0.04 eV (6%) and at most 0.15, at a deep defect in silicon. A cutoff of 600 eV with harder PAW files for the light elements moved 20 shifts by a mean 0.01 eV (0.7%). Like atoms' core levels in the perfect cells differ by up to 0.04 eV, and mostly by under 0.01, so a shift of under 0.1 eV means little. Searching 61 defects again, with three times the random moves, found a lower state at 7 of their 183 stable charges (4%).", "notes": ["Of the reference Au_Si(-1): In the search for starts, another spin was too close to this closed shell to tell which is lower.", "With one k-point, atoms that should be alike beside a deep defect in silicon can differ in their places and shifts, and the most shifted of them is the one given. ", "Au's PAW file holds its 5s and 5p shells frozen. It wasn't tested, but in our tests on gas molecules such files made W's and Pt's 4f shifts 31 and 4% larger than all-electron ΔSCF's in PySCF.", "In our tests on a few gas molecules, the frozen core of this PAW file for Si made Si 2p shifts about 10% larger than all-electron ΔSCF's in PySCF with bonds to F or Cl, and about 20% with bonds to O."], "lines": [{"line": "Au 4f", "atom": "Au1", "which": "the defect's own Au", "neighbours_in_r²SCAN": "1 C at 2.21 Å and 3 Si at 2.46 to 2.51 Å", "against": "the line of Au_Si(-1) in the same crystal", "no_value": {"r²SCAN": "With the core hole, the far atoms feel about half of the usual charge or less, by a rough test of ours. So unless a filled defect level is only polarised, the valence band may have given the defect much of an electron, leaving a hole spread over the cell, whose energy this cell can't give."}}, {"line": "C 1s", "atom": "C2", "which": "the defect's own C", "neighbours_in_r²SCAN": "3 Si at 1.93 to 1.96 Å and 1 Au at 2.21 Å", "against": "the line of C_Si(0) in the same crystal", "note": "With the hole the lowest empty level lies only 0.17 eV in PBEsol above the highest filled one, at this k-point. So some charge may have fallen towards that hole, or another final state may lie close by, and this shift is less sure.", "shift_eV": {"r²SCAN": -0.46, "HSE06": -0.47, "PBEsol": -0.39}, "agreement_between_methods": "The three methods agree on the sign. They span 0.08 eV, or 18% of their mean size.", "parts_in_r²SCAN_eV": {"initial_state": -0.39, "screening": -0.07}, "alignment_and_images_included_in_r²SCAN_eV": 0.19, "reference_sites_in_r²SCAN": [{"neighbours": "4 Si at 2.01 to 2.02 Å"}]}, {"line": "Si 2p", "atom": "Si8", "which": "the Si whose bonds the defect changes most, or one of several such, which is on or near a site of its own, 2.5 Å from the nearest part of the defect", "neighbours_in_r²SCAN": "3 Si at 2.34 to 2.37 Å and 1 Au at 2.51 Å", "against": "the line of Si in the perfect crystal", "no_value": {"r²SCAN": "With the core hole, the far atoms feel about half of the usual charge or less, by a rough test of ours. So unless a filled defect level is only polarised, the valence band may have given the defect much of an electron, leaving a hole spread over the cell, whose energy this cell can't give."}}], "structure_in_r²SCAN": {"shape": "One Au lies 0.44 Å from a 4-fold site of Si, with 1 C at 2.21 Å and 3 Si at 2.46 to 2.51 Å. One C lies 0.30 Å from a 4-fold site of Si, with 3 Si at 1.93 to 1.96 Å and 1 Au at 2.21 Å. Those two atoms are 2.21 Å apart.", "largest_force_eV_per_Å": 0.02, "triplet_above_the_closed_shell_at_this_structure_and_k_point_eV": 0.28, "nearest_and_most_shifted_atoms": {"columns": "atom, x, y and z (Å from the defect's middle), and initial-state shift (eV; Au 4f, C 1s and Si 2p) from its own site in the perfect crystal, or for one of the defect's own atoms from its reference", "rows": ["Au1 -0.654 0.610 0.652 +1.02", "C2 0.654 -0.610 -0.652 -0.39", "Si3 1.709 0.621 -1.707 +0.56", "Si4 1.694 -1.681 0.615 +0.66", "Si5 -0.613 -1.680 -1.692 +0.66", "Si6 -2.262 -0.334 2.263 +0.74", "Si7 -2.263 2.236 -0.378 +0.84", "Si8 0.380 2.236 2.264 +0.84", "Si9 3.184 -0.504 -3.182 -0.02", "Si10 0.506 -3.175 -3.173 +0.06", "Si11 3.175 -3.176 -0.504 +0.06", "Si12 3.110 2.141 -0.482 +0.21", "Si13 0.484 2.141 -3.108 +0.21", "Si14 3.113 -0.481 2.141 +0.23", "Si15 -2.140 -0.481 -3.110 +0.23", "Si16 0.477 -3.093 2.140 +0.23", "Si17 -3.569 0.860 -1.792 +0.35", "Si18 1.794 0.859 3.570 +0.35"]}, "references": {"Au_Si(-1)": "One Au lies on a 4-fold site of Si, with 4 Si at 2.38 to 2.39 Å.", "C_Si(0)": "One C lies on a 4-fold site of Si, with 4 Si at 2.01 to 2.02 Å."}, "primitive_cell_Å": ["0.0000 2.7221 -2.7221", "-2.7221 -2.7221 0.0000", "0.0000 2.7221 2.7221"], "supercell_matrix": [[-3, -6, -3], [-3, 0, 3], [-3, 0, -3]], "nearest_image_Å": 16.3}, "run_times": ["r²SCAN relaxation in VASP, with core levels and a triplet's single point, 2 runs (216 atoms): 1,596 to 2,239 s each on 16 vCPUs (AMD EPYC, Intel Xeon).", "r²SCAN relaxation of the perfect cell in VASP, with core levels and Bader charges (216 atoms): 645 s on 16 vCPUs (AMD EPYC).", "r²SCAN relaxation in VASP, with core levels, a triplet's single point and Bader charges (216 atoms): 1,351 s on 16 vCPUs (AMD EPYC).", "r²SCAN single point in VASP, and its Bader charges in critic2 (216 atoms): 600 s on 16 vCPUs (AMD EPYC).", "r²SCAN single points without a core hole and with each, in VASP, from a semilocal warm-up, 4 runs (216 atoms): 715 to 3,067 s each on 16 vCPUs (AMD EPYC, Intel Xeon).", "HSE06 single point without a core hole, in VASP, from a semilocal warm-up, 3 runs (216 atoms): 1,149 to 1,399 s each on 16 vCPUs (AMD EPYC).", "HSE06 single point with a core hole, in VASP, from a semilocal warm-up, 3 runs (216 atoms): 1,426 to 2,372 s each on 16 vCPUs (AMD EPYC).", "PBEsol single points without a core hole and with each, in VASP, from a semilocal warm-up, 3 runs (216 atoms): 415 to 1,504 s each on 16 vCPUs (AMD EPYC).", "PBEsol single point without a core hole, in VASP, from a semilocal warm-up (216 atoms): 205 s on 16 vCPUs (AMD EPYC)."]}